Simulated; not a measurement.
{"formula": "NaTb(SO4)2·H2O", "space_group": "P3_121", "property": "surface energy and band edges", "of": {"face": "(1 1 -2 0)", "terminations": ["2 H, with O (out of 3 O) at 0.58 Å and 2 O at 0.72 Å beneath it as cut", "2 O (out of 3 O), with O2H2 at 0.13 Å and NaS2O4 at 0.84 Å beneath it as cut"]}, "method": {"name": "r²SCAN on a slab, with HSE06 for the band edges that are marked so", "program": "our DFT code", "known_error": "In our tests on ten faces, ionisation energies were on average 0.4 eV off in HSE06 and 0.8 in r²SCAN, and up to 1.1 and 1.7 too low (MgO), and seven faces' affinities 0.3 and 0.4 eV off on average, and up to 0.9 and 1.2; the surface energy is untested."}, "notes": ["The band edges are the crystal's own, and leave out the face's states in the gap, which either side may hold.", "The cut isn't flat, but goes round some atoms.", "The cut breaks 5.3 Na–O (2.37 to 2.41 Å) and 5.3 Tb–O (2.37 to 2.40 Å) bonds per nm², besides 2.7 H···O (2.22 Å) hydrogen bonds, for the two new faces together.", "The slab's two sides differ, so its energy and stress are their means, and any pair of numbers is in the order of the terminations.", "The band edges leave out the 4f levels of Tb, which may really lie in the gap and set the ionisation energy or the affinity.", "The slab is bare and stoichiometric. A learned potential (PET-OMat) chose its cut and starting positions, from which r²SCAN relaxed it, with its middle held. A reconstruction may have been missed.", "The remaining notes are on the crystal's structure and ground state.", "Tb is calculated as trivalent, with its 4f electrons held in the core, so their moment and levels are left out. Its PAW file is pslibrary's, regenerated with an added f projector that was set by agreement with VASP.", "Tb's filled 4f level can really lie above the anions' bands, and narrow the gap greatly.", "The gap in r²SCAN is usually too narrow, unless a real 4f level lies inside it."], "caution": "Some of these results are doubtful; see the notes after them.", "structure": {"cell": {"a": 6.848, "c": 12.687}, "sites": [["Na", "3a", 0.4733, 0, "1/3"], ["Tb", "3b", 0.4369, 0, "5/6"], ["H", "6c", 0.0425, 0.9506, 0.5432], ["S", "6c", 0.014, 0.4567, 0.4074], ["O", "3b", 0.0878, 0, "5/6"], ["O", "6c", 0.126, 0.3846, 0.9947], ["O", "6c", 0.1274, 0.6209, 0.8503], ["O", "6c", 0.1332, 0.6485, 0.3339], ["O", "6c", 0.1725, 0.414, 0.4682]], "relaxed_in": "r²SCAN", "starting_structure": "a calculated one from the Materials Project", "slab": {"atoms": 270, "thickness_A": 20.5, "surface_cell": {"a": 11.86, "b": 12.69, "gamma": 90.0}}}, "values": {"mean_surface_energy_J_per_m2": 0.36, "ionisation_energy_eV": [7.52, 7.95], "electron_affinity_eV": [0.84, 1.27], "ionisation_energy_hse06_eV": [8.39, 8.84], "electron_affinity_hse06_eV": [0.53, 0.98], "filled_surface_states_above_valence_top_eV": 0.34, "empty_surface_states_below_conduction_bottom_eV": 0.21, "mean_tensile_surface_stress_averaged_over_directions_N_per_m": 0.6, "outer_atoms_move_out_from_slab_middle_A": [{"H": 0.21}, {"O": 0.02}]}, "ground_state": {"method": "r²SCAN", "program": "our DFT code", "energy_above_hull_meV_per_atom": 0, "magnetic_order_without_4f_moments": "none"}, "notes_on_the_results": {"notes": ["The lowest of the face's empty states lies only 1.05 eV under the lower of the two vacuum levels. If it's on that side, it may reach well outside the face.", "The gap is wider than any in our tests, so the band edges may be off by more than in those.", "Another cut of this face gives 0.36 J/m², as the mean of its two sides."]}, "run_times": {"this_property": ["The learned potential PET-OMat, first guess at the structure, which DFT may not use (45 atoms): 14 s on 4 vCPUs (AMD EPYC).", "The learned potential PET-OMat, screening and relaxations of candidate slabs, 6 runs: from 8 s (at most 128 atoms) to 28 min (at most 200 atoms, 8 faces) on 16 vCPUs (AMD EPYC), summing to 61 min.", "Our DFT code, r²SCAN single point, 22 runs: from 16 s (90 atoms, 2 k-points, cell with vacuum) to 8.6 min (135 atoms, 32 k-points, cell with vacuum) on 16 vCPUs, summing to 50 min.", "Our DFT code, r²SCAN single point, 4 runs (45 atoms): from 76 s (32 k-points) to 1.7 min (30 k-points) on 4 vCPUs (Intel Xeon), summing to 5.9 min.", "Our DFT code, r²SCAN relaxation in a fixed cell, 8 runs (cell with vacuum): from 57 s (90 atoms, 6 k-points, 12 steps) to 8.4 min (270 atoms, 4 k-points, 9 steps) on 16 vCPUs, summing to 29 min.", "Our DFT code, r²SCAN single point with band energies, 4 runs (cell with vacuum): from 3.9 min (135 atoms, 6 k-points, bands at 17 k-points) to 13 min (270 atoms, 4 k-points, bands at 14 k-points) on 16 vCPUs (Intel Xeon), summing to 31 min.", "Our DFT code, r²SCAN single point with band energies (45 atoms, 18 k-points, bands at 1 k-point): 36 s on 4 vCPUs (Intel Xeon).", "Our DFT code, HSE06 single point with band energies (45 atoms, 18 k-points, bands at 1 k-point): 3.9 min on 16 vCPUs (Intel Xeon).", "Our DFT code, HSE06 single point, 2 runs (90 atoms, 2 k-points, cell with vacuum): 12 to 18 min each on 16 vCPUs.", "Our DFT code, HSE06 single point, 2 runs (180 atoms, 2 k-points, cell with vacuum): 1.7 to 2.1 h each on 32 vCPUs (Intel Xeon).", "Together these used 177 vCPU-hours.", "These runs were for 6 cuts of its faces together."]}}